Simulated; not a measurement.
{"formula": "FeZrBr7", "space_group": "Pc", "property": "Bader charges", "method": {"name": "r²SCAN+U+rVV10 (U = 2.5 eV on Fe), with Bader's analysis of the density", "program": "our DFT code", "known_error": "In our tests on over 100 crystals, our DFT code's and VASP's mean charges of an element differed by 0.01 e in the median, and by about 0.3 e at most, in perchlorates, where our DFT code's match a calculation with all the electrons."}, "notes": ["Sites are numbered by element in the order of the structure's list, and are given only where an element's atoms differ by 0.05 e or more.", "A Bader charge is not an oxidation state: in a salt it's usually smaller, and in an alloy it also counts how the atoms share the space.", "Our own script averages the atoms' charges, and gives any maximum of the density on a bond between two like atoms of a non-metal or metalloid to those atoms.", "The remaining notes are on the crystal's structure and ground state.", "In our tests on five chlorides and bromides, the gap in r²SCAN with a U was up to 1.5 eV too narrow.", "r²SCAN+U+rVV10 can choose the wrong magnetic order, or give one to a crystal that really has none."], "caution": "The crystal's structure or ground state is in some doubt; see the notes after the results.", "structure": {"cell": {"a": 6.732, "b": 6.294, "c": 15.191, "beta": 103.79}, "sites": [["Fe", "2a", 0, 0.1068, 0], ["Zr", "2a", 0.2978, 0.5278, 0.1478], ["Br", "2a", 0.0186, 0.2701, 0.4934], ["Br", "2a", 0.1598, 0.2336, 0.749], ["Br", "2a", 0.3281, 0.2618, 1.0027], ["Br", "2a", 0.5021, 0.2798, 0.2614], ["Br", "2a", 0.5762, 0.2483, 0.6141], ["Br", "2a", 0.7508, 0.2138, 0.8788], ["Br", "2a", 0.945, 0.2692, 0.1348]], "relaxed_in": "r²SCAN+U+rVV10 (U = 2.5 eV on Fe)", "starting_structure": "a calculated one from the Open Quantum Materials Database"}, "values": {"mean_charges_e": {"Fe": 1.41, "Zr": 2.21, "Br": -0.52}, "charges_of_unlike_sites_e": {"Br1": -0.55, "Br2": -0.53, "Br3": -0.53, "Br4": -0.52, "Br5": -0.53, "Br6": -0.42, "Br7": -0.53}, "mean_basin_volumes_Å3": {"Fe": 12.5, "Zr": 13.2, "Br": 38.2}}, "ground_state": {"method": "r²SCAN+U+rVV10", "program": "our DFT code", "energy_above_hull_meV_per_atom": 63, "magnetic_order": "antiferromagnetic"}, "notes_on_the_results": {"notes": ["The basins leave out 6% of the cell, where the density is under 0.001 electrons per bohr³.", "The remaining notes are on the crystal's structure and ground state.", "The crystal's relaxation moved far from the starting structure."]}, "run_times": {"this_property": ["Our DFT code, r²SCAN+U+rVV10 single point with Bader charges (36 atoms, 32 k-points, spin-polarised): 2.8 min on 16 vCPUs (Intel Xeon)."]}}